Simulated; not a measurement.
{"formula": "MgMn4O8", "space_group": "P-1", "property": "electric field gradients and quadrupole couplings", "method": {"name": "r²SCAN+U (U = 1.7 eV on Mn)", "program": "dft", "known_error": "In our tests on 74 crystals, none a known magnet or with a U, 83 quadrupole couplings lay typically 10% from the measured ones, but small ones can be far off, and in four salts with nearly degenerate d orbitals Fe's Mössbauer splittings were mostly 1.6 to 3 times too large."}, "notes": ["The gradients are for atoms at rest. Vzz is the tensor's principal value of largest size. A coupling is the size of eQVzz/h, for the isotope's tabulated quadrupole moment Q (Stone, IAEA, INDC(NDS)-0833, 2021). A site's number counts its element's sites in the structure's order.", "The gradients are those of the magnetic state, whose order, uneven filling of the orbitals or slight distortion can give a site a gradient or an asymmetry that the structure's symmetry forbids. Where it makes a site's atoms differ, the largest is given. An NQR line leaves out the hyperfine field of that order, which would split it.", "The remaining notes are on the crystal's structure and ground state.", "In our tests on oxides, the gap in r²SCAN with a U missed measured ones by 0.5 eV on average, and was about as often too wide as too narrow.", "r²SCAN+U can choose the wrong magnetic order, or give one to a crystal that really has none."], "caution": "Some of these results are doubtful; see the notes after them.", "values": {"sites": {"Mg": {"Vzz_1e21_V_per_m2": -1.06, "asymmetry": 0.99, "isotope": "25Mg", "quadrupole_coupling_size_MHz": 5.09, "highest_NQR_line_MHz": 1.35}, "Mn1": {"Vzz_1e21_V_per_m2": 3.54, "asymmetry": 0.77, "Vzz_axis": "at 53° to its shortest bond (to O)", "isotope": "55Mn", "quadrupole_coupling_size_MHz": 28.3, "highest_NQR_line_MHz": 7.77}, "Mn2": {"Vzz_1e21_V_per_m2": 3.02, "asymmetry": 0.96, "Vzz_axis": "at 63° to its shortest bond (to O)", "isotope": "55Mn", "quadrupole_coupling_size_MHz": 24.1, "highest_NQR_line_MHz": 6.42}, "O1": {"Vzz_1e21_V_per_m2": -4.55, "asymmetry": 0.66, "isotope": "17O", "quadrupole_coupling_size_MHz": 2.82, "highest_NQR_line_MHz": 0.788}, "O2": {"Vzz_1e21_V_per_m2": 3.16, "asymmetry": 0.85, "isotope": "17O", "quadrupole_coupling_size_MHz": 1.96, "highest_NQR_line_MHz": 0.531}, "O3": {"Vzz_1e21_V_per_m2": -3.8, "asymmetry": 0.85, "isotope": "17O", "quadrupole_coupling_size_MHz": 2.35, "highest_NQR_line_MHz": 0.637}, "O4": {"Vzz_1e21_V_per_m2": -4.21, "asymmetry": 0.76, "isotope": "17O", "quadrupole_coupling_size_MHz": 2.6, "highest_NQR_line_MHz": 0.717}}}, "structure": {"cell": {"a": 5.192, "b": 5.695, "c": 5.841, "alpha": 62.68, "beta": 89.77, "gamma": 72.24}, "sites": [["Mg", "1a", 0, 0, 0], ["Mn", "2i", 0.4594, 0.5152, 0.7424], ["Mn", "2i", 0.4973, 0.0014, 0.7452], ["O", "2i", 0.2804, 0.7692, 0.862], ["O", "2i", 0.2852, 0.2192, 0.9035], ["O", "2i", 0.2946, 0.7578, 0.3354], ["O", "2i", 0.3175, 0.2318, 0.3935]], "relaxed_in": "r²SCAN+U (U = 1.7 eV on Mn)", "starting_structure": "a calculated one from the Materials Project"}, "ground_state": {"method": "r²SCAN+U", "program": "dft", "energy_above_hull_meV_per_atom": 53, "magnetic_order": "antiferromagnetic"}, "notes_on_the_results": {"notes": ["By Löwdin's projections, Mn1's d orbitals hold 5.04 electrons, and dxy + dx²−y² − (dxz + dyz)/2 − dz² is +0.20, with z along the axis of Vzz; Mn2's d orbitals hold 5.00 electrons, and dxy + dx²−y² − (dxz + dyz)/2 − dz² is +0.01, with z along the axis of Vzz. These counts move charge from anions to cations, so they compare only between sites with like neighbours, and to about 0.03 electron. A positive imbalance makes Vzz more positive, but uneven p orbitals, which aren't counted, often outweigh it.", "Where the asymmetry is near 1, Vzz's sign and axis say little.", "The remaining notes are on the crystal's structure and ground state.", "The electrons with a U may settle in several states, and this is the lowest that a search found in this cell."]}, "run_times": {"this_property": ["r²SCAN+U single point with electric field gradients (13 atoms, 294 k-points, spin-polarised): 88 s on 16 vCPUs (Intel Xeon).", "r²SCAN+U single point (13 atoms, 294 k-points, spin-polarised): 88 s on 16 vCPUs (Intel Xeon).", "Together these used 47 vCPU-minutes."]}}